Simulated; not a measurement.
{"formula": "Cr4Mn", "space_group": "I4/m", "property": "magnetic ground state among collinear orders", "method": {"name": "r²SCAN", "program": "dft", "known_error": "On metals of V to Ni other than oxides and halides in our tests, it told rightly whether a magnet has a net moment or is an antiferromagnet in 82 of 96, made strong magnets' net moments 14% too large on average, and gave moments to 13 of 22 that have no magnetic order. Its competing phases and elements may have used any of our builds. Put on one zero, their energies agreed within 0.13 meV per atom in nine of ten, but about one magnetic run in fifty ended in another state."}, "notes": ["The moments are spins alone, and a site's is that within a sphere whose radius is about 0.4 of its atom's shortest bond.", "r²SCAN puts the magnetic metals Cr, Fe and Co too low in energy beside many of their compounds, so one that has been made can seem unstable, most of all where that element is among its competing phases.", "Plain r²SCAN's moments in the antiferromagnetic metals that we tested were about right where the measured ones are large, but 1 to 2 μB too high where those are about 2 μB or less. Plain r²SCAN also gives moments, small or large, to many metals that have no magnetic order.", "r²SCAN's large moments on Cr made several metals' volumes over 5% too large in our tests."], "caution": "Some of these results are doubtful; see the notes after them.", "structure": {"cell": {"a": 6.713, "c": 2.981}, "sites": [["Cr", "8h", 0.1987, 0.4001, 0], ["Mn", "2a", 0, 0, 0]], "relaxed_in": "r²SCAN", "starting_structure": "a calculated one from the Alexandria database"}, "values": {"magnetic_order": "antiferromagnetic", "kind_of_order_is_decided_in_this_method": true, "net_moment_μB_per_formula_unit": 0.0, "site_moments_μB": {"Cr": [2.7, -2.7], "Mn": [3.49, -3.49]}, "list_of_orders": [{"order": "the ground state's order (spins opposed in all of the Cr–Cr pairs at 2.59 Å and all of the Cr–Mn pairs at 2.60 Å)", "energy_meV_per_magnetic_atom": -470}, {"order": "spins opposed in all of the Cr–Cr pairs at 2.59 Å and none of the Cr–Mn pairs at 2.60 Å", "energy_meV_per_magnetic_atom": -161}, {"order": "spins opposed in 2/3 of the Cr–Cr pairs at 2.59 Å and half of the Cr–Mn pairs at 2.60 Å", "energy_meV_per_magnetic_atom": -97}, {"order": "parallel spins on Mn with Cr opposed (0.5 μB on Cr)", "energy_meV_per_magnetic_atom": 0}]}, "ground_state": {"method": "r²SCAN", "program": "dft", "energy_above_hull_meV_per_atom": 35}, "notes_on_the_results": {"notes": ["By their coarse meshes of k-points, the list's energies can be several meV off.", "Spins are opposed in all of the Cr–Cr pairs at 2.59 Å and in all of the Cr–Mn pairs at 2.60 Å. The spins form alternating (120) layers, 1.5 Å apart.", "This is the lowest state found from 23 collinear starts. The list's distances and energies, per Cr or Mn atom, are from rougher runs with fewer k-points, on one structure close to the final one. With the two compared states relaxed and with the full k-points, this state lies 271 meV per Cr or Mn atom below parallel spins. The list leaves out further states, from −9.6 up."]}}